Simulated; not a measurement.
{"formula": "Mg(NH3)2Cl2", "space_group": "Imma", "property": "quasiparticle band gap", "method": {"name": "G₀W₀ from r²SCAN, without phonons or spin–orbit coupling", "program": "dft", "known_error": "In our tests on 11 crystals to which it gave over 7 eV, G₀W₀ from r²SCAN missed the measured band gap by 0.45 eV on average and by up to 0.9, and was too wide in all five oxides and too narrow in three of four fluorides."}, "notes": ["Excitons absorb light below this gap: in our calculations on halides by 0.1 eV in a network with a narrow gap, as in PbI₂, and by 0.5 to 2.3 eV where the gap is wide or the complexes are separate, as in NaCl, LiF and Cs₂TiBr₆.", "The DFT code gives the quasiparticle levels, and our own scripts extrapolate them in plane waves and k-points and interpolate them onto a denser mesh of k-points."], "caution": "The crystal's structure or ground state is in some doubt; see the notes after the results.", "values": {"band_gap_eV": 8.3, "gap_type": "direct", "valence_top_at": "Γ", "conduction_bottom_at": "Γ", "least_direct_gap_eV": 8.3, "numerical_error_eV": 0.07, "quasiparticle_weight_at_valence_top": 0.82, "quasiparticle_weight_at_conduction_bottom": 0.87, "gap_between_the_same_states_in_r²SCAN_eV": 5.61, "gap_between_the_same_states_with_bare_exchange_eV": 13.8}, "structure": {"cell": {"a": 7.427, "b": 8.054, "c": 8.089}, "sites": [["Mg", "4e", 0, 0.25, 0.2452], ["N", "8h", 0, 0.0158, 0.7642], ["H", "8h", 0, 0.0728, 0.6518], ["H", "16j", 0.1083, 0.0618, 0.8267], ["Cl", "8i", 0.2423, 0.25, 0.4657]], "relaxed_in": "r²SCAN+rVV10", "starting_structure": "a calculated one from the Materials Project"}, "ground_state": {"method": "r²SCAN+rVV10", "program": "dft", "energy_above_hull_meV_per_atom": 0, "band_gap_eV": 5.53, "magnetic_order": "none"}, "notes_on_the_results": {"notes": ["G₀W₀ starts from r²SCAN without rVV10, whose gap on this structure is 5.61 eV.", "On 32 k-points, with the screening and the empty bands cut off at 100 eV, G₀W₀'s gap is an unconverged 7.91 eV. Extrapolating the mesh, from 8 and 32 points, changes that by −0.01 eV. Extrapolating the basis, by runs with harder PAW files and cutoffs of up to 260 eV on a coarser mesh, and by a remainder that is fitted to higher cutoffs in small cells, changes it by +0.41 eV. The numerical error is about ±0.07 eV, mostly from the basis.", "The remaining notes are on the crystal's structure and ground state.", "Learned potentials relaxed some other structures of this formula and put them higher, and DFT didn't calculate them, so one may still be lower."]}, "run_times": {"this_property": ["G₀W₀@r²SCAN quasiparticle energies with their ground state, 4 runs (22 atoms): from 17 s (3 k-points, 589 bands, 100 eV screening cutoff) to 56 s (3 k-points, 1,204 bands, 165 eV screening cutoff) on 4 vCPUs (Intel Xeon), summing to 2.3 min.", "G₀W₀@r²SCAN quasiparticle energies with their ground state, 2 runs (22 atoms): 8 s (32 k-points, 589 bands, 100 eV screening cutoff) and 29 s (3 k-points, 2,343 bands, 260 eV screening cutoff) on 16 vCPUs.", "r²SCAN+rVV10 single point with band energies (22 atoms, 45 k-points, bands at 6 k-points): 7 s on 4 vCPUs (Intel Xeon).", "Together these used 19 vCPU-minutes."]}}